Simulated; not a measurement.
{"formula": "VP2O7", "space_group": "P-1", "property": "band gap and magnetic moments under pressure", "method": {"name": "r²SCAN+U (U = 1 eV on V), from cells of slightly less and more volume with the shape and atoms relaxed, at 0 K", "program": "dft", "known_error": "In our tests of r²SCAN on nine mostly stiff crystals without moments, the gap's dE/d ln V was on average 1.0 eV from the measured one and its dE/dP 7 meV per GPa, though a soft crystal's error per GPa can be many times that, and those tests say nothing of a magnet's slopes."}, "notes": ["The remaining notes are on the crystal's structure and ground state.", "r²SCAN+U can choose the wrong magnetic order, or give one to a crystal that really has none.", "A U can give moments to a compound with one d electron that really has none, as it does the metal SrVO₃, and VO₂, whose ions really pair."], "caution": "Some of these results are doubtful; see the notes after them.", "values": {"gap_slope_with_pressure_meV_per_GPa": 23.3, "gap_slope_with_log_volume_eV": -0.95, "least_direct_gap_slope_with_log_volume_eV": -1.1, "log_moment_slope_with_log_volume": 0.05, "hydrostatic_bulk_modulus_GPa": 40.6}, "structure": {"cell": {"a": 5.112, "b": 6.616, "c": 7.929, "alpha": 69.7, "beta": 87.49, "gamma": 88.11}, "sites": [["V", "2i", 0.2372, 0.2013, 0.2295], ["P", "2i", 0.2411, 0.1068, 0.6708], ["P", "2i", 0.2849, 0.4678, 0.8022], ["O", "2i", 0.0371, 0.9485, 0.2567], ["O", "2i", 0.0881, 0.6498, 0.7408], ["O", "2i", 0.2031, 0.2966, 0.9829], ["O", "2i", 0.2735, 0.1185, 0.4754], ["O", "2i", 0.2843, 0.3484, 0.6587], ["O", "2i", 0.4378, 0.461, 0.1981], ["O", "2i", 0.447, 0.9631, 0.7866]], "relaxed_in": "r²SCAN+U (U = 1 eV on V)", "starting_structure": "a calculated one from the Alexandria database"}, "ground_state": {"method": "r²SCAN+U", "program": "dft", "energy_above_hull_meV_per_atom": 0, "band_gap_eV": 1.26, "magnetic_order": "antiferromagnetic", "kind_of_order_is_decided_in_this_method": false}, "notes_on_the_results": {"notes": ["With 2% less and more volume (steps of 0.02 in ln V), and the shape and atoms relaxed, in the same magnetic order, the pressure changes by +0.85 and −0.77 GPa, which is a bulk modulus of 40.6 GPa. Each 1% of volume changes a by 0.21%, b by 0.27% and c by 0.48%, and the angles too.", "The r²SCAN+U gap changes by +20 meV when squeezed and by −18 meV when stretched, so dE/d ln V is −0.95 eV and dE/dP is 23.3 meV per GPa.", "The least direct gap changes by +23 meV when squeezed and by −21 meV when stretched, so its dE/d ln V is −1.10 eV and its dE/dP is 27.1 meV per GPa.", "The integral of the spin density's size, which is 0.12 μB per atom, changes by −0.09% when squeezed and by +0.11% when stretched, so d ln m/d ln V is 0.05.", "A slope of under 1 eV in the volume is within the method's error, so even its sign is unsure.", "The remaining notes are on the crystal's structure and ground state.", "The magnetic order is undecided, since the lowest states are too close to rank with confidence.", "The gap depends on the order: in r²SCAN+U and on the same k-points, another state, with a net moment of 1.0 μB per formula unit, has a gap that is 0.29 eV narrower."]}, "run_times": {"this_property": ["r²SCAN+U relaxation in a fixed cell, 11 runs (40 atoms, 80 k-points, spin-polarised): from 74 s (5 steps) to 4.5 min (7 steps) on 16 vCPUs, summing to 26 min.", "r²SCAN+U single point with band energies, 3 runs (40 atoms, 80 k-points, spin-polarised): from 34 s (bands at 43 k-points) to 96 s (bands at 47 k-points) on 16 vCPUs, summing to 2.8 min.", "Together these used 7.7 vCPU-hours."]}}